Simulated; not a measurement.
{"formula": "Sr2CaPt4Sn3", "space_group": "P-4m2", "property": "orbital make-up of the electronic states", "method": {"name": "r²SCAN, with Löwdin's projections of the states", "program": "our DFT code", "known_error": "In our tests on 61 crystals, our DFT code and VASP agreed within 0.05 eV on a centre and 1 point on a share nine times in ten, but another choice of orbitals often changes a share by 10 to 60% of itself, and typically moves a centre by 0.1 eV, or by 0.3 for an early metal's d and 0.7 for a metal's p."}, "notes": ["Our DFT code projects the states on free atoms' orbitals, made orthogonal by Löwdin's method, and our own script averages over energy, so counts and shares are approximate.", "A shell's centre is the mean energy of the middle 80% of its filled states, over all its element's atoms, and its marks are the means around their 10% and 90% points. Its count includes its share of the bonds, so a formally empty shell has one too.", "Energies are from the Fermi level, and states are counted down to −12 eV, or −17 for Sn 5s and Sn 5p. A shell may have gaps between its marks, so its centre is a mean and needn't be a level. Weight in a distant band can pull a mark far out, and the centre too.", "Densities of states are of both spins, and are converged to about 5%, except beside narrow peaks and in dips. Those at the Fermi level are averaged over about 0.1 eV, so beside a steep edge they take in its tail.", "The rest of the states lies in shells that aren't named, such as most elements' outer s, or in no orbital, as between the atoms. Most metals' empty p shells aren't projected on, so their neighbours' counts and shares take in part of that weight.", "The empty d shells of Sr and Ca are projected on for the shares, and not for the counts.", "The d shells of Sr and Ca are wide enough to take in part of the neighbours' states, so their weight at the Fermi level can be too high.", "These states are calculated without spin–orbit coupling, which would split Pt 5d and Sn 5p."], "values": {"filled_shells": {"Pt 5d": {"electrons_per_atom": 9.3, "centre_eV": -3.23, "lower_mark_eV": -4.5, "upper_mark_eV": -2.0}, "Sn 5s": {"electrons_per_atom": 1.6, "centre_eV": -7.77, "lower_mark_eV": -9.2, "upper_mark_eV": -2.2}, "Sn 5p": {"electrons_per_atom": 3.1, "centre_eV": -3.12, "lower_mark_eV": -5.3, "upper_mark_eV": -0.4}}, "states_at_the_fermi_level_per_eV_per_atom": 0.51, "mean_states_per_eV_per_atom_in_ranges_from_the_fermi_level": {"−1.5 to 0 eV": 0.44, "−0.3 to 0 eV": 0.5, "0 to 0.3 eV": 0.49, "0 to 1.5 eV": 0.44}, "shares_at_the_fermi_level_percent": {"Sn 5p": 36, "Pt 5d": 23, "Sr 4d": 19, "Ca 3d": 6, "Sn 5s": 3, "the rest": 13}, "states_at_the_fermi_level_per_eV_per_atom_of_its_element": {"Sr 4d": 0.48, "Ca 3d": 0.31, "Pt 5d": 0.29, "Sn 5s": 0.043, "Sn 5p": 0.61}}, "structure": {"cell": {"a": 4.643, "c": 11.085}, "sites": [["Sr", "2g", 0, 0.5, 0.2687], ["Ca", "1a", 0, 0, 0], ["Pt", "1c", 0.5, 0.5, 0.5], ["Pt", "1d", 0, 0, 0.5], ["Pt", "2g", 0, 0.5, 0.8575], ["Sn", "1b", 0.5, 0.5, 0], ["Sn", "2g", 0, 0.5, 0.6205]], "relaxed_in": "r²SCAN", "starting_structure": "a calculated one from the Alexandria database"}, "ground_state": {"method": "r²SCAN", "program": "our DFT code", "energy_above_hull_meV_per_atom": 57, "magnetic_order": "none"}, "notes_on_the_results": {"notes": ["Within 1.5 eV of the Fermi level the density of states, per eV and atom and averaged over about 0.1 eV, is highest (0.60) at −0.75 eV. Within 1.5 eV of the Fermi level it is lowest (0.22) at −1.45 eV."]}, "run_times": {"this_property": ["Our DFT code, r²SCAN single point with density of states, 2 runs (10 atoms, 256 k-points, 1,176-point k-mesh for the density of states): 40 to 41 s each on 16 vCPUs (AMD EPYC).", "Of these, the runs added for the analysis of the shells (methods run: r²SCAN) used 11 vCPU-minutes.", "Of these, the runs added for the analysis of the Fermi level (methods run: r²SCAN) used 11 vCPU-minutes.", "A calculation may also rest on runs that weren't added for it."]}}